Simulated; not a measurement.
{"formula": "AgCu2TeO6", "space_group": "C2/c", "property": "effective masses", "method": {"name": "r²SCAN without spin–orbit coupling or phonons, as the bare bands' conductivity masses, averaged over each edge's carriers at 300 K", "program": "The DFT code and BoltzTraP2 26.3.1"}, "notes": ["A carrier's mass is the harmonic mean over directions.", "The distance to the next band is the least at one k-point, among the states within 0.1 eV of the edge.", "The moments are held in their order, which a real crystal may have lost at 300 K. Another order, even of nearly the same energy, can halve or double a heavy mass.", "The remaining notes are on the crystal's structure and ground state.", "r²SCAN binds monovalent Cu in oxides too weakly against divalent Cu and the metal, by about 0.1 eV for each Cu atom in our test against measurement. So it makes Cu₂O unstable against CuO and Cu, though the real one is stable.", "r²SCAN can choose the wrong magnetic order, or give one to a crystal that really has none."], "caution": "Some of these results are doubtful; see the notes after them.", "structure": {"cell": {"a": 10.416, "b": 8.236, "c": 6.772, "beta": 110.6}, "sites": [["Ag", "4e", 0, 0.1222, 0.25], ["Cu", "8f", 0.1872, 0.45, 0.1132], ["Te", "4e", 0, 0.7339, 0.25], ["O", "8f", 0.0323, 0.3081, 0.0446], ["O", "8f", 0.1201, 0.0882, 0.7378], ["O", "8f", 0.1596, 0.4129, 0.823]], "relaxed_in": "r²SCAN", "starting_structure": "a calculated one from the Alexandria database"}, "values": {"electron_mass_mₑ": 4.2, "electron_masses_by_direction_mₑ": {"at 4° from the normal to the bc plane": 2.4, "at 4° from c": 5.8, "along b": 7.3}, "electron_density_of_states_mass_mₑ": 6.0, "effective_density_of_conduction_states_at_300_K_per_cm3": 3.6e+20, "distance_to_the_next_conduction_band_of_its_spin_eV": 0.04, "hole_mass_mₑ": 5.2, "hole_masses_by_direction_mₑ": {"at 13° from [10−1]": 3.1, "at 13° from [101]": 5.1, "along b": 18}, "hole_density_of_states_mass_mₑ": 8.5, "effective_density_of_valence_states_at_300_K_per_cm3": 6.2e+20, "distance_to_the_next_valence_band_of_its_spin_eV": 0.0}, "ground_state": {"method": "r²SCAN", "program": "dft", "energy_above_hull_meV_per_atom": 94, "magnetic_order": "antiferromagnetic"}, "notes_on_the_results": {"notes": ["The gap of these bands, 0.45 eV, is well under HSE06's, 1.75, but HSE06 can overstate the gaps of such compounds, so either may be the nearer.", "The real crystal may be a metal, without these band edges.", "The magnetic cell is twice as large as the crystal's primitive cell. That folds the bands, so the next band can be the same one, brought from another wavevector.", "The remaining notes are on the crystal's structure and ground state.", "Without a U, the gap in r²SCAN of a compound with moments on an open d shell can be several times too narrow."], "on_the_method": {"known_error": "We have no test on magnets or on bands as narrow as its electrons' and holes', whose masses depend strongly on the functional, and whose real carriers often hop as small polarons."}}, "run_times": {"this_property": ["r²SCAN single point with band energies, 11 runs (40 atoms, 162 k-points, spin-polarised): from 52 s (bands at 1 k-point) to 3.1 min (bands at 160 k-points) on 16 vCPUs (AMD EPYC), summing to 25 min.", "BoltzTraP2, band interpolation and Boltzmann transport (40 atoms, 22 bands, 524 irreducible k-points): 15 s on 4 vCPUs (AMD EPYC).", "Together these used 6.7 vCPU-hours."]}}